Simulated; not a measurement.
{"formula": "C12H11IN2S", "space_group": "Cc", "property": "Bader charges", "method": {"name": "r²SCAN+rVV10, with Bader's analysis of the density", "program": "our DFT code", "known_error": "In our tests on over 100 crystals, our DFT code's and VASP's mean charges of an element differed by 0.01 e in the median, and by about 0.3 e at most, in perchlorates, where our DFT code's match a calculation with all the electrons."}, "notes": ["Sites are numbered by element in the order of the structure's list, and are given only where an element's atoms differ by 0.05 e or more.", "A Bader charge is not an oxidation state: in a salt it's usually smaller, and in an alloy it also counts how the atoms share the space.", "Our own script averages the atoms' charges, and gives any maximum of the density on a bond between two like atoms of a non-metal or metalloid to those atoms.", "The values leave out spin–orbit coupling.", "The remaining notes are on the crystal's structure and ground state.", "In a crystal of molecules, the gap in r²SCAN+rVV10 was typically 35 to 45% narrower than by G₀W₀ in our tests.", "With spin–orbit coupling a gap in r²SCAN+rVV10 is usually too narrow, so it needn't be nearer the real one than the gap without."], "structure": {"cell": {"a": 6.217, "b": 29.583, "c": 7.286, "beta": 115.3}, "sites": [["C", "4a", 0, 0.0055, 0], ["C", "4a", -0.0012, 0.294, 0.1442], ["C", "4a", 0.0508, 0.4759, 0.9407], ["C", "4a", 0.0619, 0.3784, 0.0955], ["C", "4a", 0.0714, 0.2559, 0.0853], ["C", "4a", 0.0938, 0.4783, 0.4346], ["C", "4a", 0.1871, 0.3969, 0.9984], ["C", "4a", 0.2074, 0.3228, 0.9777], ["C", "4a", 0.233, 0.4444, 0.9788], ["C", "4a", 0.3179, 0.4635, 0.4618], ["C", "4a", 0.401, 0.3635, 0.7965], ["C", "4a", 0.4592, 0.4597, 0.0108], ["H", "4a", 0.0399, 0.2211, 0.1102], ["H", "4a", 0.0855, 0.1472, 0.3805], ["H", "4a", 0.1036, 0.0644, 0.5501], ["H", "4a", 0.1749, 0.0175, 0.0243], ["H", "4a", 0.3088, 0.3418, 0.6648], ["H", "4a", 0.3532, 0.4279, 0.4514], ["H", "4a", 0.3956, 0.2019, 0.7309], ["H", "4a", 0.3963, 0.3978, 0.7434], ["H", "4a", 0.3748, 0.0361, 0.4133], ["H", "4a", 0.4525, 0.046, 0.908], ["H", "4a", 0.4766, 0.1065, 0.6817], ["N", "4a", 0.0769, 0.3322, 0.0809], ["N", "4a", 0.2764, 0.3615, 0.9253], ["S", "4a", 0.2399, 0.2662, 0.9505], ["I", "4a", 0.234, 0.1435, 0.9569]], "relaxed_in": "r²SCAN+rVV10", "starting_structure": "a measured one from the Crystallography Open Database"}, "values": {"mean_charges_e": {"C": 0.17, "H": 0.09, "N": -1.34, "S": 0.43, "I": -0.73}, "charges_of_unlike_sites_e": {"C1": -0.02, "C2": 0.38, "C3": -0.03, "C4": 0.38, "C5": -0.18, "C6": -0.04, "C7": 0.42, "C8": 0.84, "C9": 0.02, "C10": -0.04, "C11": 0.32, "C12": -0.04, "H1": 0.15, "H2": 0.06, "H3": 0.04, "H4": 0.06, "H5": 0.07, "H6": 0.07, "H7": 0.17, "H8": 0.09, "H9": 0.05, "H10": 0.06, "H11": 0.15, "N1": -1.37, "N2": -1.31}, "mean_basin_volumes_Å3": {"C": 10.6, "H": 6.4, "N": 11.0, "S": 25.8, "I": 55.3}}, "ground_state": {"method": "r²SCAN+rVV10", "program": "our DFT code", "energy_above_hull_meV_per_atom": 228, "magnetic_order": "none"}, "notes_on_the_results": {"notes": ["The remaining notes are on the crystal's structure and ground state.", "Its volume ends 5% smaller than in the measured structure from which it began. The calculation leaves out thermal and zero-point expansion."]}, "run_times": {"this_property": ["Our DFT code, r²SCAN+rVV10 single point with Bader charges (54 atoms, 72 k-points): 38 s on 16 vCPUs (AMD EPYC)."]}}